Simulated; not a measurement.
{"formula": "Li3BaSb2", "space_group": "C2/m", "property": "electric field gradients and quadrupole couplings", "method": {"name": "r²SCAN+rVV10", "program": "dft", "known_error": "In our tests on 74 crystals, 83 quadrupole couplings of various elements lay typically 10% from the measured ones, and within 25% four times in five, though small ones can be far off."}, "notes": ["The gradients are for atoms at rest. Vzz is the tensor's principal value of largest size. A coupling is the size of eQVzz/h, for the isotope's tabulated quadrupole moment Q (Stone, IAEA, INDC(NDS)-0833, 2021). A site's number counts its element's sites in the structure's order.", "Spin–orbit coupling is left out, which can move the gradients at and beside Sb. In our tests it moved some heavy elements' by next to nothing, and Bi's in Bi₂Se₃ by over half."], "caution": "The crystal's structure or ground state is in some doubt; see the notes after the results.", "values": {"sites": {"Li1": {"Vzz_1e21_V_per_m2": 0.098, "asymmetry": 0.55, "isotope": "7Li", "quadrupole_coupling_size_MHz": 0.095, "highest_NQR_line_MHz": 0.05}, "Li2": {"Vzz_1e21_V_per_m2": -0.03, "asymmetry": 0.76, "isotope": "7Li", "quadrupole_coupling_size_MHz": 0.029, "highest_NQR_line_MHz": 0.016}, "Li3": {"Vzz_1e21_V_per_m2": 0.24, "asymmetry": 0.26, "isotope": "7Li", "quadrupole_coupling_size_MHz": 0.235, "highest_NQR_line_MHz": 0.119}, "Ba": {"Vzz_1e21_V_per_m2": 2.12, "asymmetry": 0.67, "isotope": "137Ba", "quadrupole_coupling_size_MHz": 12.1, "highest_NQR_line_MHz": 6.49}, "Sb1": {"Vzz_1e21_V_per_m2": -5.55, "asymmetry": 0.24, "Vzz_axis": "along b", "isotope": "121Sb", "quadrupole_coupling_size_MHz": 72.9, "highest_NQR_line_MHz": 21.6}, "Sb2": {"Vzz_1e21_V_per_m2": 44.4, "asymmetry": 0.05, "Vzz_axis": "towards a neighbouring Sb", "isotope": "121Sb", "quadrupole_coupling_size_MHz": 583, "highest_NQR_line_MHz": 175}}}, "structure": {"cell": {"a": 16.964, "b": 4.766, "c": 8.394, "beta": 114.83}, "sites": [["Li", "4i", 0.0267, 0, 0.3551], ["Li", "4i", 0.3134, 0, 0.5418], ["Li", "4i", 0.3934, 0, 0.3054], ["Ba", "4i", 0.1496, 0, 0.0809], ["Sb", "4i", 0.1806, 0, 0.6693], ["Sb", "4i", 0.4799, 0, 0.8181]], "relaxed_in": "r²SCAN+rVV10", "starting_structure": "a calculated one from the Alexandria database"}, "ground_state": {"method": "r²SCAN+rVV10", "program": "dft", "energy_above_hull_meV_per_atom": 18, "magnetic_order": "none"}, "notes_on_the_results": {"notes": ["By Löwdin's projections, Sb1's p orbital along the axis of Vzz holds 1.54 electrons, and the two across it 1.49 each on average; Sb2's p orbital along the axis of Vzz holds 1.02 electrons, and the two across it 1.53 each on average. These counts move charge from anions to cations, so they compare only between sites with like neighbours, and to about 0.03 electron. In our tests such counts followed large changes of a gradient, but not always those of about 10%.", "The remaining notes are on the crystal's structure and ground state.", "In r²SCAN+rVV10, a gap as narrow as this crystal's is often half the real one, or less."]}, "run_times": {"this_property": ["r²SCAN+rVV10 single point with electric field gradients (12 atoms, 135 k-points): 13 s on 16 vCPUs (Intel Xeon).", "r²SCAN+rVV10 single point (12 atoms, 135 k-points): 17 s on 16 vCPUs (Intel Xeon).", "Together these used 8.0 vCPU-minutes."]}}